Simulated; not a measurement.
{"formula": "Cd2Si2AsP3", "space_group": "C2", "property": "point defect", "of": {"defect": "Nb on Si's site"}, "method": {"name": "DD-RSH-CAM supercell at one k-point, with the atoms held where r²SCAN left them after a search in PBEsol, and corrected for its size", "program": "VASP 6.6.1, with our DFT code for the band gap and the permittivities, and pydefect 0.10.1 for the correction", "known_error": "Seventeen donors' levels were 0.19 eV from measured ones on average, but the six deeper than 0.1 eV were 0.4 off and the worst 1.7."}, "notes": ["Charges from +1 to −3 were calculated, in a supercell of 48 atoms whose images lie 10.5 Å apart. There, at one mean-value k-point, away from Γ, VASP relaxed 19 defect structures with PBEsol, and then, with r²SCAN, the best at each charge that the defect held. A relaxation stops, often at its first step in the second functional, once it is predicted to gain under 4 meV more in the first or 8 meV in the second, and that gain is counted. One that runs out of steps may have up to 50 meV left. The size correction (after Kumagai and Oba) uses a static permittivity of 12.1 to 12.8 by axis.", "VASP then ran DD-RSH-CAM on three of the defect's structures and on the perfect cell, with the atoms held. Those are the states that were stable in r²SCAN or might become so, with any other spin that lay lowest in PBEsol but that neither of the two could hold, and the hybrid hasn't tested any other charge. The valence-band top is the perfect cell's highest level, moved by r²SCAN's step from its k-point to the true top, and the gap of 1.9 eV is DD-RSH-CAM's by our DFT code. DD-RSH-CAM's share of exact exchange falls from 100% at short range to 10% at long range, which is the inverse of the crystal's electronic permittivity, and is half way between at 0.4 Å.", "Where Nb has a partly filled d or f shell, its levels are less sure, since its structures and spins come from semilocal functionals, and a hybrid too can misplace such a shell.", "Each charge's spin was chosen at a k-point that splits degenerate levels, and in PBEsol unless another came close there, so a higher one may be the true one. Only the nearest neighbours are listed, so longer bonds may be left out.", "The remaining notes are on the crystal's structure and ground state.", "The gap in r²SCAN is typically 20 to 30% too narrow, by our tests."], "values": {"host_band_gap_eV": 1.93, "stable_charges": [1, 0, -1], "transition_levels": [{"charges": "+1/0", "above_valence_band_eV": 0.64, "below_conduction_band_eV": 1.29}, {"charges": "0/-1", "above_valence_band_eV": 1.49, "below_conduction_band_eV": 0.44}]}, "structure": {"cell": {"a": 12.007, "b": 5.73, "c": 5.77, "beta": 118.15}, "sites": [["Cd", "4c", 0.1289, 0, 0.8713], ["Si", "4c", 0.1271, 0.4871, 0.3822], ["As", "2a", 0, 0.7016, 0], ["P", "2b", 0, 0.2861, 0.5], ["P", "4c", 0.2497, 0.2394, 0.2969]], "relaxed_in": "r²SCAN", "starting_structure": "a calculated one from the Open Quantum Materials Database"}, "ground_state": {"method": "r²SCAN", "program": "our DFT code", "energy_above_hull_meV_per_atom": 3, "magnetic_order": "none"}, "notes_on_the_results": {"notes": ["As the Fermi level rises through the gap, the defect's charge goes from +1 to 0, then −1. (+1/0) lies 0.64 eV above the valence-band top and 1.29 eV below the conduction-band bottom. (0/−1) lies 1.49 eV above the valence-band top and 0.44 eV below the conduction-band bottom.", "Counting from the valence-band top, the study from r²SCAN's energies, in HSE06's gap of 1.9 eV, has (+1/0) at 0.77 eV; (0/−1) at 1.56 eV. That puts (+1/0) 1.14 eV and (0/−1) 0.35 eV below HSE06's conduction-band bottom.", "At a charge of +1, it has 3 P at 2.40 Å and 1 As at 2.48 Å, where Si had 3 P at 2.26 Å and 1 As at 2.35 Å. At a charge of 0, with one unpaired electron and 83% of the atoms' spin on one Nb, it has 3 P at 2.42 Å and 1 As at 2.50 Å, where Si had 3 P at 2.26 Å and 1 As at 2.35 Å. At a charge of −1, with two unpaired electrons and 84% of the atoms' spin on one Nb, it has 3 P at 2.43 Å and 1 As at 2.50 Å, where Si had 3 P at 2.26 Å and 1 As at 2.35 Å."]}, "run_times": {"this_property": ["Our DFT code, r²SCAN DFPT permittivity and Born charges with their ground state (8 atoms, 96 k-points, further k-points of its own for the field's response): 41 s on 16 vCPUs (AMD EPYC).", "Our DFT code, RPA@r²SCAN dielectric matrix at one q-point with its ground state (8 atoms, 4 k-points, 730 empty bands, 150 eV screening cutoff): 14 s on 16 vCPUs (AMD EPYC).", "Our DFT code, DD-RSH-CAM single point (8 atoms, 60 k-points): 2.6 min on 16 vCPUs (AMD EPYC).", "Our DFT code, DD-RSH-CAM's screened stand-in single point with band energies (8 atoms, 60 k-points, bands at 5 k-points): 87 s on 16 vCPUs (AMD EPYC).", "Our DFT code, r²SCAN single point (8 atoms, 60 k-points): 8 s on 4 vCPUs (AMD EPYC).", "Our DFT code, HSE06 single point with band energies (8 atoms, 60 k-points, bands at 5 k-points): 96 s on 16 vCPUs (AMD EPYC).", "Our DFT code, r²SCAN single point with band energies (8 atoms, 5×5×5 k-mesh, bands at 4 k-points): 11 s on 4 vCPUs (AMD EPYC).", "Our DFT code, r²SCAN DFPT Γ-point phonons, permittivity and Born charges with their ground state (8 atoms, 96 k-points, further k-points of its own for the field's response): 45 s on 16 vCPUs (AMD EPYC).", "pydefect, finite-size charge corrections, 23 runs: 2 to 3 s each on 4 vCPUs, summing to 53 s.", "Its runs, timed or not, include those on the perfect crystal, and the semilocal search for the defect's structures."]}}